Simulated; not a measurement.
{"formula": "CrB2", "space_group": "P6/mmm", "property": "relaxed structure and ground state", "method": {"name": "r²SCAN0", "program": "dft", "in_general": "The crystal is relaxed with density functional theory in a plane-wave PAW code, using r²SCAN0, a hybrid of r²SCAN with a quarter of exact exchange, with spin. DFT starts from a learned potential's guess (PET-MAD or PET-OMat) where that lies near the starting structure, and from the starting structure too where the guess goes far. A few collinear magnetic orders are tried wherever a moment survives, and the relaxation keeps the starting symmetry unless such an order lowers it. All this is at 0 K, for perfectly ordered crystals, without zero-point energy, spin–orbit coupling, a Hubbard U or long-range dispersion forces. Here r²SCAN relaxes each crystal first and searches its magnetic orders. r²SCAN0 then relaxes it again on a coarser k-mesh, and its energy is corrected to the usual mesh by the change that r²SCAN shows between the two. In HSE06, where we tested it, that leaves an error of about 2 meV per atom in an insulator, and up to 20 in a metal. Where both functionals give a crystal no moments and a gap of over 0.15 eV, and r²SCAN shows that the coarser mesh displaces its structure, that is corrected in the same way.", "caveats": ["In a magnetic alloy or element, r²SCAN0 has several states of the d orbitals, and one of lower symmetry may lie below this one. In our tests in HSE06 one did in four of eight such metals, by 0.04 to 0.21 eV per atom. Opposed spins can themselves lower the symmetry and reach such a state, so the difference between the two orders may be off by as much."]}, "notes": ["In a magnetic alloy or element, r²SCAN0 has several states of the d orbitals, and one of lower symmetry may lie below this one. In our tests in HSE06 one did in four of eight such metals, by 0.04 to 0.21 eV per atom. Opposed spins can themselves lower the symmetry and reach such a state, so the difference between the two orders may be off by as much.", "r²SCAN0 began from r²SCAN's result, and ran on a coarser k-mesh. Its energy is corrected to the usual mesh by the change that r²SCAN shows between the two, which in a metal leaves it uncertain by 5 to 20 meV per atom."], "values": {"volume_Å3_per_atom": 7.95, "density_g_per_cm3": 5.12, "formation_energy_eV_per_atom": -0.227, "band_gap_eV": 0.0, "magnetic_order": "ferromagnetic", "net_spin_moment_μB_per_formula_unit": 2.36, "largest_atomic_spin_moment_μB": 2.47}, "structure": {"cell": {"a": 2.981, "c": 3.1}, "sites": [["Cr", "1a", 0, 0, 0], ["B", "2d", "1/3", "2/3", 0.5]], "relaxed_in": "r²SCAN0", "starting_structure": "a measured one from the Crystallography Open Database", "before_relaxation": {"space_group": "P6/mmm", "cell": {"a": 2.97, "c": 3.07}, "sites": [["Cr", "1a", 0, 0, 0], ["B", "2d", "1/3", "2/3", 0.5]]}}, "measured": ["Measured at an unlisted temperature: a = 2.970 Å and c = 3.070 Å (Post et al., Acta Metallurgica, 1954; COD 1510641). The relaxed volume is 1.7% larger."], "notes_on_the_results": {"notes": ["Relaxed CrB₂: space group P6/mmm, 3 atoms in the primitive cell, 7.95 Å³ per atom, 5.12 g/cm³", "Neighbours: Cr has 12 B at 2.32 Å and 6 Cr at 2.98 Å. B has 3 B at 1.72 Å and 6 Cr at 2.32 Å.", "Formation energy: −0.227 eV per atom, from antiferromagnetic bcc Cr (space group Im-3m) and α-rhombohedral B (space group R-3m).", "Magnetism: ferromagnetic, with a net moment of 2.36 μB per formula unit (μ₀M = 1.155 T). The moments within atomic spheres, whose radii are about 0.4 of each atom's shortest bond and so grow with it, are Cr 2.47, B −0.08 μB. r²SCAN searched the magnetic orders from 13 collinear starts, and its best with opposed spins was then relaxed in r²SCAN0 too. In r²SCAN0 that lies 4.2 meV per Cr above parallel spins, give or take 60 on these k-meshes, which is too little to rank them. In r²SCAN itself, the best order with opposed spins lies 28 meV per Cr below parallel spins.", "r²SCAN had relaxed the crystal to 7.82 Å³ per atom.", "Band gap (r²SCAN0): none, so it is a metal."]}, "run_times": {"this_calculation": ["r²SCAN single point, 23 runs: from 2 s (3 atoms, 8×8×8 k-mesh, spin-polarised) to 52 s (6 atoms, 1,792 k-points, spin-polarised) on 4 vCPUs (Intel Xeon), summing to 5.5 min.", "r²SCAN relaxation, 2 runs (spin-polarised): 26 s (3 atoms, 1,911 k-points, 8 steps) and 82 s (6 atoms, 882 k-points, 5 steps) on 4 vCPUs (Intel Xeon).", "r²SCAN relaxation, 3 runs (spin-polarised): from 18 s (6 atoms, 800 k-points, 5 steps) to 27 s (3 atoms, 22×22×22 k-mesh, 5 steps) on 16 vCPUs, summing to 67 s.", "r²SCAN0 single point, 6 runs (spin-polarised): from 48 s (3 atoms, 1,080 k-points) to 6.8 min (6 atoms, 540 k-points) on 16 vCPUs (AMD EPYC), summing to 18 min.", "r²SCAN0 relaxation, 2 runs (spin-polarised): 4.5 min (3 atoms, 1,080 k-points, 5 steps) and 7.2 min (6 atoms, 540 k-points, 6 steps) on 16 vCPUs (AMD EPYC).", "Together these used 8.7 vCPU-hours."]}}